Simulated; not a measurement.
{"formula": "Ag3MnBr8", "space_group": "C2/m", "property": "relaxed structure and formation energy", "method": {"name": "r²SCAN+U+rVV10 (U = 1.7 eV on Mn)", "program": "dft", "known_error": "On oxides and halides with a U in our tests, it missed measured formation enthalpies by 0.03 eV per atom and volumes by 2% on average. Its competing phases and elements may have used any of our builds. Put on one zero, their energies agreed within 0.13 meV per atom in nine of ten, but about one magnetic run in fifty ended in another state."}, "notes": ["A learned potential took the relaxation's first steps, and DFT finished it. No distortion of lower symmetry was looked for, except any that an order of spins or orbitals brings, so the crystal may be unstable against one.", "The hull is built from a list of measured and predicted phases of these elements, in the same method. Most of those were relaxed by a learned potential and then loosely by DFT, which in a few left the potential's cell as it was.", "The energies of the metals with a U, and of O₂, F₂ and Cl₂, each have a shift that is fitted to measured formation enthalpies.", "The states at the Fermi level are averaged over about 0.1 eV.", "A label such as Ag1 counts that element's sites, in the structure's order.", "The formation energy is relative to fcc Ag, Mn's fitted energy and solid Br₂.", "Our list of phases has no other structure of this formula, so none was compared.", "r²SCAN+U+rVV10 can choose the wrong magnetic order, or give one to a crystal that really has none."], "caution": "Some of these results are doubtful; see the notes after them.", "values": {"formation_energy_eV_per_atom": -0.529, "energy_above_hull_meV_per_atom": 18, "band_gap_eV": 0.0, "states_at_fermi_level_per_eV_per_atom": 0.46, "unenhanced_sommerfeld_coefficient_mJ_per_K2_per_mol_of_atoms": 1.08, "density_g_per_cm3": 5.2, "volume_Å3_per_atom": 27.07, "magnetic_order": "antiferromagnetic", "kind_of_order_is_decided_in_this_method": true, "net_moment_μB_per_formula_unit": 0.0, "dimensions_of_bonding": 2, "is_polar": false, "nearest_neighbours_Å": {"Ag–Br": 2.58, "Mn–Br": 2.64}, "neighbours": {"Ag1": "6 Br (4 at 2.58 and 2 at 3.14 Å) [AgBr₆ octahedron, uneven bonds]", "Ag2": "6 Br (2 at 2.60, 2 at 2.66 and 2 at 3.10 Å) [AgBr₆ octahedron, uneven bonds, angles 85 to 95°]", "Mn": "6 Br (4 at 2.64 and 2 at 2.82 Å) [MnBr₆ octahedron]", "Br1": "3 Ag (2 at 2.60 and 1 at 3.14 Å, the nearest two 92° apart)", "Br2": "2 Ag at 2.66 Å and 1 Mn at 2.82 Å", "Br3": "2 Ag at 2.58 and 3.10 Å and 1 Mn at 2.64 Å"}, "shortest_distances_of_other_pairs_Å": {"Ag–Ag": 3.75, "Ag–Mn": 3.75}, "lowest_mixture_of_other_formulas": [{"formula": "Ag3Br4", "space_group": "C2/m", "share_of_atoms": 0.583, "formation_energy_eV_per_atom": -0.397, "structure_is_by_analogy": true}, {"formula": "MnBr2", "space_group": "P-3m1", "share_of_atoms": 0.25, "formation_energy_eV_per_atom": -1.259, "structure_is_from": "the Materials Project"}, {"formula": "Br2", "share_of_atoms": 0.167}], "energy_above_that_mixture_meV_per_atom": 18}, "structure": {"cell": {"a": 13.799, "b": 7.502, "c": 7.145, "beta": 118.55}, "sites": [["Ag", "2a", 0, 0, 0], ["Ag", "4f", 0.25, 0.25, 0.5], ["Mn", "2b", 0, 0.5, 0], ["Br", "4i", 0.2587, 0, 0.2555], ["Br", "4i", 0.2671, 0, 0.7776], ["Br", "8j", 0.0055, 0.2451, 0.7511]], "relaxed_in": "r²SCAN+U+rVV10 (U = 1.7 eV on Mn)", "before_relaxation": {"source": "a calculated one from the Alexandria database", "space_group": "C2/m", "cell": {"a": 13.822, "b": 8.166, "c": 7.92, "beta": 123.31}, "sites": [["Ag", "2a", 0, 0, 0], ["Ag", "4f", 0.25, 0.25, 0.5], ["Mn", "2b", 0, 0.5, 0], ["Br", "4i", 0.2298, 0, 0.265], ["Br", "4i", 0.2865, 0, 0.7979], ["Br", "8j", 0.0047, 0.2898, 0.7817]]}}, "notes_on_the_results": {"notes": ["The crystal's relaxation moved far from the starting structure.", "Through its 6 Br, each Ag shares edges with 4 Ag and 2 Mn. Through its 6 Br, Mn shares edges with 6 Ag.", "The strongest bonds, judged by their lengths, form layers, and the shortest contact between those is Br–Br at 3.47 Å.", "Occupations of the d shells' natural orbitals, out of 1 for each spin, with U = 1.7 eV on Mn: Mn, majority 1.00 × 4, 0.99 and minority 0.12, 0.09, 0.02 × 3.", "The electrons with a U may settle in several states, and this is the lowest that a search found in this cell.", "The crystal comes out as a metal with its U, which suits insulators: a U favours moments, and an order of charges or orbitals that would open a gap can be missed."]}, "run_times": {"relaxation_and_ground_state": ["The learned potential PET-OMat, first guess at the structure, which DFT may not use (12 atoms): 12 s on 4 vCPUs (AMD EPYC).", "r²SCAN+U+rVV10 single point, 6 runs (12 atoms, 3×3×3 k-mesh, spin-polarised): 16 to 24 s each on 4 vCPUs (AMD EPYC), summing to 2.0 min.", "r²SCAN+U+rVV10 single point, 27 runs (spin-polarised, light settings): from 7 s (12 atoms, 60 k-points) to 31 s (24 atoms, 32 k-points) on 16 vCPUs, summing to 6.3 min.", "r²SCAN+U+rVV10 search for the lowest filling of the orbitals, 2 runs (spin-polarised, light settings): 38 s (24 atoms, 4 k-points) and 2.7 min (12 atoms, 9 k-points) on 4 vCPUs (AMD EPYC).", "r²SCAN+U+rVV10 relaxation, 6 runs (spin-polarised): from 37 s (12 atoms, 135 k-points, 7 steps) to 2.2 min (24 atoms, 144 k-points, 5 steps) on 16 vCPUs (AMD EPYC), summing to 6.8 min.", "r²SCAN+U+rVV10 single point with band energies (24 atoms, 144 k-points, bands at 123 k-points, spin-polarised): 93 s on 16 vCPUs (AMD EPYC).", "Together these used 4.3 vCPU-hours."]}}